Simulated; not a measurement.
{"formula": "Ti6NiPd5", "space_group": "C2/m", "property": "magnetic moments under pressure", "method": {"name": "r²SCAN, from cells of slightly less and more volume with the shape and atoms relaxed, at 0 K", "program": "dft", "known_error": "In our tests of r²SCAN on three strongly magnetic metals, the net moment's fall with pressure was within 12% of the measured one in two of them, but three times too small in YFe₂, and in 29 crystals whose d ln m/d ln V was 1 or more, another meta-GGA found no magnetic order in half, and typically differed by a factor of two in the rest."}, "notes": ["The remaining notes are on the crystal's structure and ground state.", "r²SCAN can give a metal moments that are too large, or that the real one lacks, and can choose the wrong order."], "structure": {"cell": {"a": 13.59, "b": 5.635, "c": 4.731, "beta": 92.59}, "sites": [["Ti", "4g", 0, 0.2428, 0], ["Ti", "8j", 0.1615, 0.2456, 0.6691], ["Ni", "2c", 0, 0, 0.5], ["Pd", "2d", 0, 0.5, 0.5], ["Pd", "4i", 0.1678, 0, 0.1798], ["Pd", "4i", 0.3313, 0, 0.8287]], "relaxed_in": "r²SCAN", "starting_structure": "a calculated one from the Alexandria database"}, "values": {"log_moment_slope_with_log_volume": 1.0, "hydrostatic_bulk_modulus_GPa": 164}, "ground_state": {"method": "r²SCAN", "program": "dft", "energy_above_hull_meV_per_atom": 33, "magnetic_order": "antiferromagnetic"}, "notes_on_the_results": {"notes": ["With 2% less and more volume (steps of 0.02 in ln V), and the shape and atoms relaxed, in the same magnetic order, the pressure changes by +3.42 and −3.12 GPa, which is a bulk modulus of 164 GPa. Each 1% of volume changes a by 0.34%, b by 0.37% and c by 0.29%, and the angles too.", "The integral of the spin density's size, which is 0.39 μB per atom, changes by −1.94% when squeezed and by +2.05% when stretched, so d ln m/d ln V is 1.00."]}, "run_times": {"this_property": ["r²SCAN relaxation in a fixed cell, 9 runs (24 atoms, 270 k-points, spin-polarised): from 88 s to 4.6 min (both of those: 3 steps) on 16 vCPUs, summing to 31 min."]}}